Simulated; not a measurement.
{"formula": "SrAu2Ga5", "space_group": "C2/m", "property": "relaxed structure and formation energy", "method": {"name": "r²SCAN", "program": "our DFT code", "known_error": "On alloys and other crystals with few anions or none in our tests, it missed measured formation enthalpies by 0.05 eV per atom and volumes by 1.5% on average. Its competing phases and elements may have used any of our builds. Put on one zero, their energies agreed within 0.13 meV per atom in nine of ten, but about one magnetic run in fifty ended in another state."}, "notes": ["The values with spin–orbit coupling rest on a further run, with no atom moved. All the others leave it out. In our tests on six compounds, our DFT code and VASP differed by 0.01 eV per atom on average in the coupling's effect on the formation energy.", "The hull is built from a list of measured and predicted phases of these elements, in the same method. Most of those were relaxed by a learned potential and then loosely by DFT, which in a few left the potential's cell as it was.", "In our tests the cohesive energies of 22 transition metals missed by 0.4 eV per atom on average, and a compound carries its elements' errors in proportion.", "The states at the Fermi level are averaged over about 0.1 eV.", "A label such as Ga1 counts that element's sites, in the structure's order.", "The formation energy is relative to fcc Sr (ferromagnetic in r²SCAN, unlike the real metal; the moments lower that metal by about 8 meV per Sr atom), fcc Au and α-Ga.", "Our list of phases has no other structure of this formula, so none was compared."], "structure": {"cell": {"a": 10.793, "b": 7.336, "c": 4.314, "beta": 109.94}, "sites": [["Sr", "2a", 0, 0, 0], ["Au", "4i", 0.2491, 0, 0.7002], ["Ga", "2b", 0, 0.5, 0], ["Ga", "8j", 0.1375, 0.3131, 0.6626]], "relaxed_in": "r²SCAN", "before_relaxation": {"source": "a calculated one from the Alexandria database", "space_group": "C2/m", "cell": {"a": 10.858, "b": 7.498, "c": 4.357, "beta": 109.48}, "sites": [["Sr", "2a", 0, 0, 0], ["Au", "4i", 0.2466, 0, 0.6963], ["Ga", "2b", 0, 0.5, 0], ["Ga", "8j", 0.1378, 0.3122, 0.6636]]}}, "values": {"formation_energy_eV_per_atom": -0.386, "energy_above_hull_meV_per_atom": 68, "cohesive_energy_eV_per_atom": 3.24, "band_gap_eV": 0.0, "states_at_fermi_level_per_eV_per_atom": 0.28, "unenhanced_sommerfeld_coefficient_mJ_per_K2_per_mol_of_atoms": 0.65, "density_g_per_cm3": 8.59, "volume_Å3_per_atom": 20.07, "magnetic_order": "none", "formation_energy_with_spin_orbit_eV_per_atom": -0.4, "band_gap_with_spin_orbit_eV": 0.0, "states_at_fermi_level_with_spin_orbit_per_eV_per_atom": 0.27, "dimensions_of_bonding": 3, "is_polar": false, "nearest_neighbours_Å": {"Au–Ga": 2.57, "Sr–Au": 3.29}, "neighbours": {"Sr": "4 Au (2 at 3.29 and 2 at 3.36 Å) and 10 Ga (4 at 3.33, 4 at 3.57 and 2 at 3.67 Å)", "Au": "7 Ga (3 at 2.57, 2 at 2.67 and 2 at 2.94 Å) and 2 Sr at 3.29 and 3.36 Å", "Ga1": "2 Au at 2.57 Å, 8 Ga (4 at 2.77 and 4 at 3.06 Å) and 2 Sr at 3.67 Å [cuboctahedron]", "Ga2": "3 Au (1 at 2.57, 1 at 2.67 and 1 at 2.94 Å), 6 Ga at 2.74 to 3.32 Å and 2 Sr at 3.33 and 3.57 Å"}, "lowest_mixture_of_other_formulas": [{"formula": "SrAuGa3", "space_group": "Cmcm", "share_of_atoms": 0.625, "formation_energy_eV_per_atom": -0.593, "structure_is_by_analogy": true}, {"formula": "AuGa2", "space_group": "Fm-3m", "share_of_atoms": 0.375, "formation_energy_eV_per_atom": -0.225, "structure_is_from": "the Materials Project"}], "energy_above_that_mixture_meV_per_atom": 68}, "notes_on_the_results": {"notes": ["DFT reaches this structure both by itself and after a learned potential has taken the relaxation's first steps. No distortion of lower symmetry was looked for, except any that an order of spins or orbitals brings, so the crystal may be unstable against one.", "No moments survive from a start with parallel spins."]}, "run_times": {"relaxation_and_ground_state": ["The learned potential PET-MAD, first guess at the structure, which DFT may not use (8 atoms): 11 s on 4 vCPUs (Intel Xeon).", "Our DFT code, r²SCAN single point, 4 runs (8 atoms): from 14 s (192 k-points, light settings) to 22 s (60 k-points, spin-polarised) on 4 vCPUs (Intel Xeon), summing to 78 s.", "Our DFT code, r²SCAN single point (8 atoms, 576 k-points): 16 s on 16 vCPUs (Intel Xeon).", "Our DFT code, r²SCAN relaxation, 2 runs (8 atoms): 13 s (288 k-points, 7 steps) and 39 s (576 k-points, 6 steps) on 16 vCPUs.", "Our DFT code, r²SCAN relaxation (8 atoms, 96 k-points, 6 steps): 28 s on 4 vCPUs (Intel Xeon).", "Our DFT code, r²SCAN single point with band energies (8 atoms, 288 k-points, bands at 369 k-points): 8 s on 16 vCPUs (AMD EPYC).", "Our DFT code, r²SCAN single point with density of states (8 atoms, 135 k-points, 1,080-point k-mesh for the density of states): 9 s on 16 vCPUs (AMD EPYC).", "Our DFT code, r²SCAN+SOC single point with density of states (8 atoms, 135 k-points, 1,080-point k-mesh for the density of states): 59 s on 16 vCPUs (Intel Xeon).", "Together these used 46 vCPU-minutes."]}}